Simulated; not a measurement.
{"formula": "Sr2ZnP2", "space_group": "Cmc2_1", "property": "orbital make-up of the electronic states", "method": {"name": "r²SCAN+rVV10, with Löwdin's projections of the states", "program": "our DFT code", "known_error": "In our tests on 61 crystals, our DFT code and VASP agreed within 0.05 eV on a centre and 1 point on a share nine times in ten, but another choice of orbitals often changes a share by 10 to 60% of itself, and typically moves a centre by 0.1 eV, or by 0.3 for an early metal's d and 0.7 for a metal's p."}, "notes": ["Our DFT code projects the states on free atoms' orbitals, made orthogonal by Löwdin's method, and our own script averages over energy, so counts and shares are approximate.", "A shell's centre is the mean energy of the middle 80% of its filled states, over all its element's atoms, and its marks are the means around their 10% and 90% points. Its count includes its share of the bonds, so a formally empty shell has one too.", "In our tests against measurement (in arXiv:1505.05245 and arXiv:2007.11150), r²SCAN put the d states of Zn and Cd 1.6 to 3.2 eV too high.", "Energies are from the valence-band top, and states are counted down to −17 eV. A shell may have gaps between its marks, so its centre is a mean and needn't be a level. Weight in a distant band can pull a mark far out, and the centre too.", "The shares of the highest filled and the lowest empty state are means over any states that are degenerate with them. Those within 0.3 eV can differ, since a flatter band nearby can outweigh that state.", "The rest of the states lies in shells that aren't named, such as most elements' outer s, or in no orbital, as between the atoms. Most metals' empty p shells aren't projected on, so their neighbours' counts and shares take in part of that weight.", "The empty d shell of Sr is projected on for the shares, and not for the counts.", "The d shell of Sr is wide enough to take in part of the neighbours' states, so its weight in the filled states can be too high.", "The remaining notes are on the crystal's structure and ground state.", "The gap in r²SCAN+rVV10 is typically 20 to 30% too narrow, by our tests."], "structure": {"cell": {"a": 4.197, "b": 16.093, "c": 7.395}, "sites": [["Sr", "4a", 0, 0.0348, 0], ["Sr", "4a", 0, 0.2064, 0.3281], ["Zn", "4a", 0, 0.4054, 0.1412], ["P", "4a", 0, 0.165, 0.7215], ["P", "4a", 0, 0.4385, 0.7982]], "relaxed_in": "r²SCAN+rVV10", "starting_structure": "a calculated one from the Alexandria database"}, "values": {"filled_shells": {"Zn 3d": {"electrons_per_atom": 10.0, "centre_eV": -7.03, "lower_mark_eV": -7.2, "upper_mark_eV": -6.8}, "P 3p": {"electrons_per_atom": 4.8, "centre_eV": -1.79, "lower_mark_eV": -3.8, "upper_mark_eV": -0.8}}, "shares_within_0.3_eV_of_the_valence_band_top_percent": {"P 3p": 84, "Sr 4d": 12, "Zn 3d": 2, "the rest": 3}, "shares_within_0.3_eV_of_the_conduction_band_bottom_percent": {"Sr 4d": 60, "P 3p": 12, "Zn 3d": 1, "the rest": 28}, "shares_of_the_highest_filled_state_percent": {"P 3p": 89, "Sr 4d": 8, "Zn 3d": 2, "the rest": 2}, "shares_of_the_lowest_empty_state_percent": {"Sr 4d": 71, "P 3p": 9, "Zn 3d": 1, "the rest": 19}}, "ground_state": {"method": "r²SCAN+rVV10", "program": "our DFT code", "energy_above_hull_meV_per_atom": 0, "magnetic_order": "none"}, "run_times": {"this_property": ["Our DFT code, r²SCAN+rVV10 single point with density of states, 2 runs (10 atoms, 144 k-points, 1,568-point k-mesh for the density of states): 41 to 43 s each on 16 vCPUs (AMD EPYC).", "Of these, the runs added for the analysis of the shells (methods run: r²SCAN+rVV10) used 11 vCPU-minutes.", "Of these, the runs added for the analysis of the band edges (methods run: r²SCAN+rVV10) used 11 vCPU-minutes.", "A calculation may also rest on runs that weren't added for it."]}}